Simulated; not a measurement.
{"material": "amorphous Hf₆₅Ba₃₅ oxynitride with 31% N", "nominal_atomic_percent": {"Ba": 14.41, "Hf": 26.76, "N": 18.24, "O": 40.59}, "how_its_cells_were_made": "The learned potential PET-MAD-S 1.6 cooled 6 melts of about 99 atoms (starting temperature 4500 K) at 98 to 99 K/ps, with its pressure corrected to DFT's, to 45% of their starting temperature, and then to 300 K in a few ps. VASP, in r²SCAN+rVV10 without spin, then relaxed each glass's atoms and volume at 0 K. Springs kept the hot anions from pairing. So fast a quench leaves more disorder than a real glass has, and the composition may really crystallise or unmix.", "cell": "Number 5 of 6. One cell's values scatter about the glass's.", "atoms_in_the_cell": {"Ba": 14, "Hf": 26, "N": 18, "O": 39}, "structure": {"method": "A learned potential's quench, last relaxed in r²SCAN+rVV10 by our DFT code.", "cubic_cell_side_angstrom": 11.703, "positions_angstrom": {"Ba": [[1.78, 1.49, 1.45], [3.33, 8.5, 8.72], [9.61, 0.44, 1.14], [0.75, 10.63, 6.7], [4.06, 9.14, 1.71], [2.11, 6.27, 0.86], [2.11, 4.16, 6.18], [6.0, 10.02, 5.42], [8.71, 1.58, 4.56], [4.67, 4.06, 3.0], [6.92, 6.45, 10.97], [3.43, 1.12, 4.98], [8.18, 3.14, 9.5], [11.36, 6.37, 9.19]], "Hf": [[5.72, 0.63, 7.97], [10.97, 2.24, 7.25], [1.32, 3.27, 9.57], [11.49, 0.55, 9.77], [8.84, 8.24, 7.48], [6.63, 11.21, 10.78], [1.07, 9.67, 11.38], [5.95, 6.62, 6.5], [10.77, 6.92, 2.69], [9.42, 9.62, 4.13], [0.05, 7.3, 5.84], [9.26, 5.1, 5.55], [7.07, 6.75, 3.23], [11.49, 3.91, 3.49], [6.44, 3.64, 6.47], [8.87, 11.44, 7.45], [5.95, 0.7, 2.0], [3.41, 7.4, 4.66], [2.9, 0.48, 9.03], [0.89, 9.99, 3.24], [8.39, 3.72, 1.88], [11.0, 3.79, 0.32], [9.76, 9.21, 10.37], [5.02, 2.12, 10.93], [4.74, 4.72, 8.82], [7.48, 9.4, 1.59]], "N": [[7.31, 5.61, 5.24], [9.1, 4.28, 0.02], [1.03, 1.5, 8.17], [8.21, 9.77, 11.47], [6.92, 1.38, 11.36], [8.74, 9.78, 6.03], [9.86, 1.21, 8.69], [3.9, 11.64, 7.28], [1.58, 10.83, 9.75], [5.63, 2.64, 8.17], [9.96, 6.7, 6.76], [4.83, 0.2, 9.93], [11.1, 5.9, 4.36], [10.63, 2.72, 2.04], [0.04, 2.08, 10.99], [5.96, 10.68, 1.0], [8.87, 7.91, 3.05], [6.36, 7.77, 1.61]], "O": [[0.79, 8.1, 7.52], [2.74, 4.38, 8.63], [1.58, 10.61, 1.4], [7.53, 1.98, 2.32], [4.69, 6.55, 9.49], [4.49, 1.92, 1.22], [5.72, 2.75, 4.89], [2.59, 8.44, 11.34], [10.91, 10.82, 11.11], [2.94, 2.14, 10.35], [11.37, 8.21, 11.07], [2.65, 9.06, 4.01], [6.63, 5.24, 8.02], [7.3, 11.13, 8.81], [7.23, 0.59, 6.51], [4.26, 7.82, 6.47], [8.58, 3.45, 6.6], [3.58, 6.33, 3.0], [7.91, 10.69, 3.21], [6.89, 8.1, 7.4], [1.73, 3.39, 3.43], [9.0, 7.57, 9.46], [9.89, 9.9, 8.47], [9.18, 4.28, 3.62], [11.48, 5.31, 1.72], [4.67, 4.92, 6.5], [4.96, 11.66, 3.5], [5.41, 4.06, 10.64], [0.56, 8.07, 2.22], [0.85, 4.7, 10.92], [5.64, 7.55, 4.44], [1.89, 6.48, 5.52], [11.4, 8.94, 4.75], [10.37, 0.53, 6.2], [11.1, 3.25, 5.4], [11.55, 3.95, 8.26], [10.68, 10.71, 2.97], [1.41, 11.55, 4.27], [6.92, 5.05, 2.12]]}}, "density": {"method": "The volume that VASP's r²SCAN+rVV10 gave after the learned potential's quench.", "known_error": "It was 4% from the measured density (root mean square) in 45 oxide glasses and dense films.", "g_per_cm3": 7.71}, "thermal_conductivity": {"method": "Calculated by the harmonic theory of Allen and Feldman, in r²SCAN+rVV10 without spin, by our plane-wave PAW DFT code. That relaxed the cell's atoms again at its volume, to 0.003 eV/Å, and found its force constants by perturbation theory, at 500 eV and Γ. They were interpolated to 4×4×4 wavevectors, with the long-ranged forces of the Born charges. A mode's diffusivity sums its couplings to the others by the heat flux, and we gave that sum's delta function a Gaussian's standard deviation of 0.91 meV, which is four spacings of the lower half of the modes. The modes have Bose–Einstein statistics, and the structure is frozen at every temperature. Anharmonicity, the long free paths of sound waves, any electrons' heat and a film's interfaces are left out.", "known_error": "It usually reads low, and it failed its check on films. For about 55 bulk oxide glasses at room temperature, it gave a median 0.8 of the measured value, and 0.65 to 1.1 for eight in ten. About a quarter of those were measured as diffusivities, which we multiplied by our own heat capacities. For 19 oxide and nitride films the median was 0.8 too, but that range was 0.5 to 1.6, and it predicted the changes between one laboratory's films no better than assuming none. In–Zn and In–Ga–Zn oxides read 0.45 to 0.75, and no oxide of Hf or Zr could be checked. Other temperatures are nearly unchecked, and the cold values can be much lower still, as Si₃N₄'s was at 100 K.", "at_300_k_w_per_m_k": 0.571, "along_x_y_and_z_at_300_k_w_per_m_k": [0.594, 0.551, 0.568], "by_temperature_w_per_m_k": {"100 K": 0.346, "150 K": 0.431, "200 K": 0.494, "250 K": 0.539, "300 K": 0.571, "400 K": 0.611, "500 K": 0.633, "600 K": 0.646}}, "dielectric_response": {"method": "Perturbation theory in r²SCAN+rVV10 by our DFT code, on a shifted 2×2×2 mesh, with the ions' part from the harmonic modes at Γ. One soft mode can dominate that part in a cell.", "known_error": "These weren't themselves checked against measurements. In 356 oxide cells both constants were a median 2% above those of a method in VASP, whose static constant erred by about 25% against measured oxides. That one was 1.6 to 1.8 times too high for five of nine films with much La or Zr, and only 0.4 to 0.6 of the four highest measured constants, those of Nb₂O₅, SrTa₂O₆, LaLuO₃ and a bismuth borate.", "electronic_dielectric_constant": 4.46, "static_dielectric_constant": 19.8, "mean_born_charges_e": {"Ba": 2.81, "Hf": 4.24, "N": -2.93, "O": -2.49}}, "run_times": ["r²SCAN+rVV10 relaxation, perturbation theory with a field and Allen–Feldman sums in our DFT code (97 atoms): 982 s on 16 vCPUs (AMD EPYC)."]}